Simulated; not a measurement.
{"conductor": "NiSi (MnP type)", "space_group": "Pnma", "boundary": "(101) twin boundary", "disorientation_deg": 85, "guest": "W in place of Ni", "series": ["The resistance that guests add to the (101) twin boundary of NiSi (MnP type)", "The resistance that W adds to conductors' grain boundaries"], "method": "Landauer transmission at zero bias between two semi-infinite perfect crystals, from plane-wave PAW DFT in our DFT code, in r²SCAN, PBEsol and LAK (the meta-GGA of Lebeda, Aschebrock and Kümmel), all on one structure. The junction's potential comes from a slab of 212 atoms, with about 15 Å or more of each crystal, k-points that span 38 Å or more, a Gaussian smearing of 0.1 eV and no search for lower electronic states. Each crystal's potential comes from a bulk run of its own. The plane waves fade out smoothly around 480 eV in r²SCAN, 360 eV in PBEsol and 570 eV in LAK. The conductance per area, G, is averaged over the electrons' energies at 300 K, with the atoms at rest, and is summed over 462 inequivalent k-points in r²SCAN, which the program refined. With G₁ and G₂ the perfect crystals' ballistic conductances, the specific resistance is 1/G − (1/G₁ + 1/G₂)/2, a formula that takes the arriving electrons' directions to be randomised. 1 fΩ m² is 10⁻¹⁵ Ω m². Those sizes and methods are of the cell with 1.98 guests per nm². The clean boundary has the same cutoffs, in its own repeat.", "structure_found_by": "The clean boundary is flat, ordered and at 0 K. 978 trials on interatomic potentials, ranked by the learned potential PET-MAD, proposed its forms, at the crystal's own composition. r²SCAN relaxed the best in a periodic bicrystal, whose boundaries are about 13 Å apart, and this is the lowest that ended soundly, or the simplest that ties with it. It was then set between two perfect crystals at r²SCAN's lattice, which were held at the offset of that bicrystal's grains, and r²SCAN relaxed the 20 Å between them again, in a slab with about 7 Å or more of each. At 0.99 guests per nm², a learned potential proposed the guest's sites, r²SCAN relaxed 8 of them, and the lowest sound one was taken. Each denser cell starts from that site in a smaller repeat, with no new search, so it needn't be the lowest form at its coverage, and whether it would form wasn't calculated. Every cell was relaxed as a bicrystal with guests at one of its two boundaries, whose grains could part and slide, and then between perfect crystals as the clean one was. The guests are an ordered array, and not a random one. The dilute guest had no moment over 0.1 μB, so no cell has spin.", "tests": "On 15 ordered grain boundaries in 11 conductors, 25 Å of each crystal in the slab changed the resistance by at most 0.5%. Relaxing a region about 10 Å thicker around each of those boundaries changed its resistance by at most 2%. As a second code, SIESTA with TBtrans repeated 200 of our smaller ordered boundaries in PBEsol, on the same structures and by the same formula. Of those, 95 had a guest, and 183 were drawn at random. It gave no result on 2 more. Our DFT code's whole resistance differed from SIESTA's by a median 1.3%, and by at most 20%. In seven null tests, in which the guest was the host's own atom in a shaken supercell, the resistance came within 1.5% of the clean boundary's, and our margin for a real change is twice that. Without the refined run, what the guests add in the main method moved by a median 0.2% of the clean boundary's resistance, and by at most 3%, in 51 cells of 19 cases. A null test at copper's coherent twin was then 3.6% off, so without that run the margin is 7% at a boundary that reflects under a tenth.", "lab_check": "We found no usable measurement of what a known amount of an impurity adds to a boundary's resistance. On elemental metals' clean boundaries this method missed its lab check, as in earlier studies, since real polycrystals resisted up to several times as much.", "doubts": ["Some of these results are doubtful; see the notes after them."], "the_dilute_site": {"about": "In r²SCAN, PBEsol and RPBE, on r²SCAN's structures, scaled to each method's lattice, at a fixed length and at 0 K. A negative energy favours the boundary over the guest's lowest such site in the bulk. In 20 tests, twice the area moved such an energy by about 0.04 eV on average (3 to 6% of the mean size), and by 0.2 eV at most. The lab check above isn't of these energies.", "sort": "in place of Ni", "distance_from_the_boundary's_plane_A": 1.41, "segregation_energy_eV": {"r²SCAN": -0.21, "PBEsol": -0.29, "RPBE": -0.15}}, "by_coverage": [{"guests_per_nm2": 0.99, "guests'_spacing_along_their_rows_and_between_those_A": [10.1, 10.0], "doubts": ["Some of these results are doubtful; see the notes after them."], "results": {"r²SCAN": {"specific_resistance_fOhm_m2": 2.0, "conductance_per_fOhm_m2": 0.2778, "perfect_crystal's_ballistic_conductance_per_fOhm_m2": 0.624, "percent_of_channels_reflected": 55.5, "program's_estimate_of_the_k_sum's_error_in_the_conductance_percent": 0.8}, "PBEsol": {"specific_resistance_fOhm_m2": 1.92, "conductance_per_fOhm_m2": 0.2857, "perfect_crystal's_ballistic_conductance_per_fOhm_m2": 0.632, "percent_of_channels_reflected": 54.8, "program's_estimate_of_the_k_sum's_error_in_the_conductance_percent": 0.7}, "LAK": {"specific_resistance_fOhm_m2": 2.09, "conductance_per_fOhm_m2": 0.27, "perfect_crystal's_ballistic_conductance_per_fOhm_m2": 0.618, "percent_of_channels_reflected": 56.3, "program's_estimate_of_the_k_sum's_error_in_the_conductance_percent": 0.8}}, "clean_boundary's_specific_resistance_fOhm_m2": {"r²SCAN": 1.67, "PBEsol": 1.61, "LAK": 1.75}, "added_resistance_fOhm_m2": {"r²SCAN": 0.32, "PBEsol": 0.31, "LAK": 0.33}, "added_as_percent_of_the_clean": {"r²SCAN": 19, "PBEsol": 19, "LAK": 19}, "agreement": "All 3 methods with a value have it raise the resistance, by 19%.", "in_r²SCAN": {"guest's_neighbours_within_1.25_times_its_shortest_bonds_A": {"Si": [2.48, 2.48, 2.53, 2.55, 2.55, 2.61, 2.81], "Ni": [2.61, 2.61, 2.86]}, "widening_over_the_clean_boundary_A": -0.01, "grains'_slide_from_the_start_A": 0.0, "largest_change_in_a_distance_under_3.5_A_from_the_start_A": 0.02, "guest's_Bader_charge_e": 0.27}, "notes_on_the_results": {"doubts": ["In r²SCAN and PBEsol and LAK this cell or the clean one lacks the second, refined self-consistent run, so their difference is less sure."]}}, {"guests_per_nm2": 1.98, "guests'_spacing_along_their_rows_and_between_those_A": [6.7, 7.6], "doubts": ["Some of these results are doubtful; see the notes after them."], "results": {"r²SCAN": {"specific_resistance_fOhm_m2": 2.93, "conductance_per_fOhm_m2": 0.2206, "perfect_crystal's_ballistic_conductance_per_fOhm_m2": 0.625, "percent_of_channels_reflected": 64.7, "program's_estimate_of_the_k_sum's_error_in_the_conductance_percent": 0.9}, "PBEsol": {"specific_resistance_fOhm_m2": 2.83, "conductance_per_fOhm_m2": 0.2268, "perfect_crystal's_ballistic_conductance_per_fOhm_m2": 0.633, "percent_of_channels_reflected": 64.2, "program's_estimate_of_the_k_sum's_error_in_the_conductance_percent": 0.9}, "LAK": {"specific_resistance_fOhm_m2": 3.02, "conductance_per_fOhm_m2": 0.2157, "perfect_crystal's_ballistic_conductance_per_fOhm_m2": 0.619, "percent_of_channels_reflected": 65.2, "program's_estimate_of_the_k_sum's_error_in_the_conductance_percent": 0.9}}, "clean_boundary's_specific_resistance_fOhm_m2": {"r²SCAN": 1.67, "PBEsol": 1.61, "LAK": 1.75}, "added_resistance_fOhm_m2": {"r²SCAN": 1.26, "PBEsol": 1.22, "LAK": 1.27}, "added_as_percent_of_the_clean": {"r²SCAN": 75, "PBEsol": 76, "LAK": 72}, "agreement": "All 3 methods with a value have it raise the resistance, by 72% to 76%.", "in_r²SCAN": {"guest's_neighbours_within_1.25_times_its_shortest_bonds_A": {"Si": [2.47, 2.48, 2.52, 2.54, 2.55, 2.61, 2.75], "Ni": [2.62, 2.63, 2.86]}, "widening_over_the_clean_boundary_A": -0.01, "grains'_slide_from_the_start_A": 0.06, "largest_change_in_a_distance_under_3.5_A_from_the_start_A": 0.2, "guest's_Bader_charge_e": 0.24}, "notes_on_the_results": {"doubts": ["In r²SCAN and PBEsol and LAK this cell or the clean one lacks the second, refined self-consistent run, so their difference is less sure."]}}], "the_boundary": {"about": "In r²SCAN, for the clean boundary in the periodic bicrystal. A bond joins unlike atoms within 2.94 Å. An atom is disturbed if its neighbours lie, as a root mean square, over a tenth of the shortest bond from their places in either grain.", "lattice_constants_A": [5.111, 3.345, 5.569], "energy_J_m2": 0.573, "excess_volume_A3_per_A2": 0.15, "repeat's_area_A2": 50.6, "the_boundary's_plane_is": "a glide plane", "disturbed_atoms_per_nm2": 39.6, "net_bonds_missing_per_nm2": 7.9, "shortest_distances_A": {"bicrystal": {"Ni–Ni": 2.54, "Ni–Si": 2.23, "Si–Si": 2.62}, "bulk": {"Ni–Ni": 2.64, "Ni–Si": 2.26, "Si–Si": 2.65}}}, "structure_at_1.98_guests_per_nm2": {"guest's_place_among_the_atoms_between_counted_from_0": 37, "repeat_in_the_plane_A": [[6.6893, 0.0, 0.0], [0.0, 7.5588, 0.0]], "lower_crystal": {"fills_the_heights_below_A": 3.57, "vectors_A": [[3.3447, 0.0, 0.0], [0.0, 7.5588, 0.0], [0.0, -3.4559, 3.7655]], "atoms_A": [["Ni", -0.835, 4.368, 5.52], ["Ni", 0.838, 0.642, 5.462], ["Ni", 0.838, -0.584, 7.805], ["Ni", -0.835, 3.142, 7.863], ["Si", -0.835, 1.293, 3.884], ["Si", 0.838, 2.852, 6.303], ["Si", 0.838, 2.491, 9.441], ["Si", -0.835, 0.932, 7.022]]}, "atoms_between_A": [["Si", 5.857, 1.293, 3.884], ["Si", 2.508, 1.293, 3.883], ["Ni", 0.838, 2.867, 4.055], ["Ni", 4.182, 2.868, 4.045], ["Ni", 5.857, 6.599, 4.096], ["Ni", 2.508, 6.599, 4.096], ["Ni", 0.838, 0.647, 5.474], ["Ni", 4.182, 0.641, 5.458], ["Ni", 5.857, 4.365, 5.519], ["Ni", 2.508, 4.365, 5.519], ["Si", 0.837, 5.952, 5.674], ["Si", 4.182, 5.944, 5.661], ["Si", 0.837, 2.861, 6.329], ["Si", 4.182, 2.849, 6.31], ["Si", 5.849, 0.933, 7.034], ["Si", 2.515, 0.933, 7.034], ["Si", 5.848, 5.389, 7.636], ["Si", 2.516, 5.39, 7.634], ["Ni", 4.182, 6.975, 7.781], ["Ni", 0.837, 6.985, 7.807], ["Ni", 5.834, 3.13, 7.883], ["Ni", 2.53, 3.13, 7.883], ["Ni", 0.839, 4.758, 9.157], ["Ni", 4.18, 4.751, 9.217], ["Ni", 5.839, 0.929, 9.302], ["Ni", 2.525, 0.93, 9.302], ["Si", 0.837, 2.48, 9.45], ["Si", 4.182, 2.525, 9.633], ["Si", 4.18, 6.958, 9.999], ["Si", 0.838, 7.012, 10.1], ["Si", 5.93, 5.077, 10.704], ["Si", 2.435, 5.073, 10.711], ["Ni", 0.832, 3.534, 11.453], ["Si", 5.864, 1.934, 11.491], ["Si", 2.498, 1.94, 11.493], ["Ni", 5.724, 7.213, 11.609], ["Ni", 2.638, 7.216, 11.61], ["W", 4.188, 3.802, 11.913], ["Si", 0.837, 6.946, 13.005], ["Ni", 2.166, 5.058, 13.032], ["Ni", 6.195, 5.061, 13.033], ["Si", 4.179, 6.26, 13.139], ["Ni", 6.22, 1.169, 13.669], ["Ni", 2.137, 1.171, 13.669], ["Si", 0.834, 3.166, 13.674], ["Si", 4.179, 2.027, 13.696], ["Ni", 5.664, 3.466, 14.953], ["Ni", 2.692, 3.465, 14.955], ["Ni", 4.179, 7.433, 15.073], ["Si", 2.518, 5.799, 15.194], ["Si", 5.841, 5.799, 15.194], ["Ni", 0.835, 7.329, 15.266], ["Si", 2.493, 1.311, 15.906], ["Si", 5.865, 1.312, 15.905], ["Si", 0.834, 3.255, 16.478], ["Si", 4.179, 3.2, 16.631], ["Si", 4.179, 6.318, 17.165], ["Si", 0.834, 6.306, 17.232], ["Ni", 2.51, 4.741, 17.334], ["Ni", 5.848, 4.741, 17.334], ["Ni", 4.179, 1.003, 17.453], ["Ni", 0.834, 1.062, 17.467], ["Ni", 2.509, 6.971, 18.777], ["Ni", 5.849, 6.97, 18.778], ["Ni", 0.834, 3.251, 18.809], ["Ni", 4.179, 3.253, 18.859], ["Si", 2.507, 1.671, 19.009], ["Si", 5.851, 1.671, 19.009], ["Si", 2.504, 4.764, 19.606], ["Si", 5.854, 4.764, 19.606], ["Si", 0.834, 6.69, 20.338], ["Si", 4.179, 6.685, 20.336], ["Si", 0.834, 2.227, 20.969], ["Si", 4.179, 2.219, 20.98], ["Ni", 5.853, 0.644, 21.129], ["Ni", 2.504, 0.644, 21.128], ["Ni", 0.834, 4.476, 21.168], ["Ni", 4.179, 4.474, 21.176], ["Ni", 5.852, 2.875, 22.547], ["Ni", 2.506, 2.874, 22.547], ["Ni", 0.834, 6.702, 22.604], ["Ni", 4.179, 6.702, 22.598], ["Si", 5.851, 5.126, 22.762], ["Si", 2.507, 5.126, 22.762]], "upper_crystal": {"fills_the_heights_above_A": 23.076, "vectors_A": [[-3.3447, 0.0, 0.0], [0.0, -7.5588, 0.0], [0.0, 3.4559, 3.7655]], "atoms_A": [["Ni", 7.523, 3.249, 18.842], ["Ni", 5.851, 6.975, 18.784], ["Ni", 5.851, 8.202, 21.127], ["Ni", 7.523, 4.475, 21.184], ["Si", 7.523, 6.325, 17.206], ["Si", 5.851, 4.765, 19.625], ["Si", 5.851, 5.126, 22.762], ["Si", 7.523, 6.685, 20.343]]}}, "notes_on_the_results": {"doubts": ["Few or none of the search's random starts led straight to this form, so a lower one may well exist."]}, "run_times": ["r²SCAN relaxation between two leads, in our DFT code (148 atoms): 13 s on one H200.", "r²SCAN relaxation of a bicrystal and its third vector, in our DFT code, 4 runs (112 to 224 atoms): 32 to 431 s each on 32 vCPUs (AMD EPYC, Intel Xeon).", "r²SCAN relaxation between two leads, in our DFT code (296 atoms): 514 s on 32 vCPUs (AMD EPYC).", "r²SCAN transmission in our DFT code, 2 runs (212 to 424 atoms): 182 to 609 s each on one H100.", "PBEsol transmission in our DFT code, 2 runs (212 to 424 atoms): 148 to 452 s each on one H100.", "LAK transmission in our DFT code, 2 runs (212 to 424 atoms): 302 to 1,447 s each on one H100.", "r²SCAN transmission in our DFT code (212 atoms): 3,014 s on 32 vCPUs (Intel Xeon).", "PBEsol transmission in our DFT code (212 atoms): 3,132 s on 32 vCPUs (AMD EPYC 9755).", "LAK transmission in our DFT code (212 atoms): 4,368 s on 32 vCPUs (AMD EPYC 9755).", "r²SCAN relaxation between two leads, in our DFT code (148 atoms): 17 s on one H100."]}